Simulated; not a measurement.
{"series": "Cu adatoms on Au(111), under strain", "what_changes": "the biaxial strain", "about": "These values are gathered from the members' own records, and the series may have further members that aren't given here. A pair of members is compared in the methods that have both. The methods disagree on it if two put it in opposite orders, each by more than any stated margin, and it's otherwise too close to tell if one is within that margin. Signs are counted likewise. A percentage is null where the mean size is within the margin. Agreement between methods doesn't show that they're right.", "quantities": [{"quantity": "barrier for hopping, in the easiest direction, in eV", "methods_and_checks": [{"for": ["3% of biaxial compression", "1.5% of biaxial compression", "1.5% of biaxial tension", "3% of biaxial tension"], "about": "Plane-wave PAW in the DFT code. Sites and paths were searched on a learned potential that was corrected to each member's first method, and were converged in every semilocal one, while any hybrid's values are single points. A barrier for hopping is the highest saddle on the lowest route that was found from the adatom's lowest site to a copy of it, less that site's energy. On flat faces, mostly of metals, r²SCAN+rVV10's barriers have a median error of 26% against 87 measurements, which misses our mark of 20%. No strained, capped, alloyed or partly covered metal was among them."}, {"for": ["no strain"], "about": "Plane-wave PAW in the DFT code. Sites and paths were searched on a learned potential that was corrected to each member's first method, and were converged in every semilocal one, while any hybrid's values are single points. A barrier for hopping is the highest saddle on the lowest route that was found from the adatom's lowest site to a copy of it, less that site's energy. On flat faces, mostly of metals, r²SCAN+rVV10's barriers have a median error of 26% against 87 measurements, which misses our mark of 20%."}], "members": [{"member": "3% of biaxial compression", "r²SCAN+rVV10": 0.059, "PBEsol": 0.093, "RPBE": 0.039}, {"member": "1.5% of biaxial compression", "r²SCAN+rVV10": 0.11, "PBEsol": 0.124, "RPBE": 0.093}, {"member": "no strain", "r²SCAN+rVV10": 0.123, "PBEsol": 0.136, "RPBE": 0.102}, {"member": "1.5% of biaxial tension", "r²SCAN+rVV10": 0.117, "PBEsol": 0.131, "RPBE": 0.095}, {"member": "3% of biaxial tension", "note": "Its own record lists a doubt, and the adatom is only metastable on the surface.", "r²SCAN+rVV10": 0.108, "PBEsol": 0.122, "RPBE": 0.078}], "agreement": {"margin": 0.02, "all methods": {"on_each_member's_sign": {"agree": 5, "disagree": 0}, "on_each_pair's_order": {"agree": 4, "disagree": 0, "too_close_to_tell": 6}}, "PBEsol against r²SCAN+rVV10": {"on_each_member's_sign": {"agree": 5, "disagree": 0}, "on_each_pair's_order": {"agree": 4, "disagree": 0, "too_close_to_tell": 6}, "mean_difference": 0.0178, "mean_absolute_difference_as_percent_of_the_mean_size": 17.2, "mean_absolute_difference_in_changes_between_members_as_percent_of_their_mean_size": 30.7}, "RPBE against r²SCAN+rVV10": {"on_each_member's_sign": {"agree": 5, "disagree": 0}, "on_each_pair's_order": {"agree": 4, "disagree": 0, "too_close_to_tell": 6}, "mean_difference": -0.022, "mean_absolute_difference_as_percent_of_the_mean_size": 21.3, "mean_absolute_difference_in_changes_between_members_as_percent_of_their_mean_size": 20.4}}}, {"quantity": "adsorption energy, in eV", "methods_and_checks": ["Plane-wave PAW in the DFT code. Sites and paths were searched on a learned potential that was corrected to each member's first method, and were converged in every semilocal one, while any hybrid's values are single points. An adsorption energy is from the clean slab and the free atom, and is negative where the atom binds. Against 26 measured adsorption energies of metal atoms, nearly all on metals, r²SCAN+rVV10's median error is 26% (0.53 eV; always guessing the measured median gives 15%), and it binds too strongly in 21. That misses our mark of 10%."], "members": [{"member": "3% of biaxial compression", "r²SCAN+rVV10": -3.03, "PBEsol": -2.921, "RPBE": -2.17}, {"member": "1.5% of biaxial compression", "r²SCAN+rVV10": -2.973, "PBEsol": -2.92, "RPBE": -2.11}, {"member": "no strain", "r²SCAN+rVV10": -3.052, "PBEsol": -3.033, "RPBE": -2.183}, {"member": "1.5% of biaxial tension", "r²SCAN+rVV10": -3.147, "PBEsol": -3.093, "RPBE": -2.255}, {"member": "3% of biaxial tension", "note": "Its own record lists a doubt, and the adatom is only metastable on the surface.", "r²SCAN+rVV10": -3.203, "PBEsol": -3.129, "RPBE": -2.302}], "agreement": {"margin": 0.02, "all methods": {"on_each_member's_sign": {"agree": 5, "disagree": 0}, "on_each_pair's_order": {"agree": 8, "disagree": 0, "too_close_to_tell": 2}}, "PBEsol against r²SCAN+rVV10": {"on_each_member's_sign": {"agree": 5, "disagree": 0}, "on_each_pair's_order": {"agree": 9, "disagree": 0, "too_close_to_tell": 1}, "mean_difference": 0.0618, "mean_absolute_difference_as_percent_of_the_mean_size": 2.0, "mean_absolute_difference_in_changes_between_members_as_percent_of_their_mean_size": 34.8}, "RPBE against r²SCAN+rVV10": {"on_each_member's_sign": {"agree": 5, "disagree": 0}, "on_each_pair's_order": {"agree": 9, "disagree": 0, "too_close_to_tell": 1}, "mean_difference": 0.877, "mean_absolute_difference_as_percent_of_the_mean_size": 28.5, "mean_absolute_difference_in_changes_between_members_as_percent_of_their_mean_size": 19.2}}}, {"quantity": "barrier for exchange with a surface atom, in eV", "methods_and_checks": ["Plane-wave PAW in the DFT code. Sites and paths were searched on a learned potential that was corrected to each member's first method, and were converged in every semilocal one, while any hybrid's values are single points. In an exchange the adatom takes a surface atom's place, and that atom becomes the adatom. On flat faces, mostly of metals, r²SCAN+rVV10's barriers have a median error of 26% against 87 measurements, which misses our mark of 20%. No strained, capped, alloyed or partly covered metal was among them."], "members": [{"member": "1.5% of biaxial tension", "r²SCAN+rVV10": 0.702, "PBEsol": 0.831, "RPBE": 0.448}, {"member": "3% of biaxial tension", "note": "Its own record lists a doubt, and the adatom is only metastable on the surface.", "r²SCAN+rVV10": 0.46, "PBEsol": 0.589, "RPBE": 0.256}], "agreement": {"margin": 0.02, "all methods": {"on_each_member's_sign": {"agree": 2, "disagree": 0}, "on_each_pair's_order": {"agree": 1, "disagree": 0}}, "PBEsol against r²SCAN+rVV10": {"on_each_member's_sign": {"agree": 2, "disagree": 0}, "on_each_pair's_order": {"agree": 1, "disagree": 0}, "mean_difference": 0.129, "mean_absolute_difference_as_percent_of_the_mean_size": 22.2, "mean_absolute_difference_in_changes_between_members_as_percent_of_their_mean_size": 0.0}, "RPBE against r²SCAN+rVV10": {"on_each_member's_sign": {"agree": 2, "disagree": 0}, "on_each_pair's_order": {"agree": 1, "disagree": 0}, "mean_difference": -0.229, "mean_absolute_difference_as_percent_of_the_mean_size": 39.4, "mean_absolute_difference_in_changes_between_members_as_percent_of_their_mean_size": 20.7}}}]}